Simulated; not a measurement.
{"formula": "Lu5Rh3", "space_group": "P6_3/mcm", "property": "magnetic moments under pressure", "method": {"name": "r²SCAN, from cells of slightly less and more volume with the shape and atoms relaxed, at 0 K", "program": "dft", "known_error": "In our tests of r²SCAN on three strongly magnetic metals, the net moment's fall with pressure was within 12% of the measured one in two of them, but three times too small in YFe₂, and in 29 crystals whose d ln m/d ln V was 1 or more, another meta-GGA found no magnetic order in half, and typically differed by a factor of two in the rest."}, "notes": ["The remaining notes are on the crystal's structure and ground state.", "A real form can lie above another if it is made at high pressure or temperature. DFT can also misrank two forms, as r²SCAN puts rutile above anatase, and hcp Co above bcc."], "caution": "Some of these results are doubtful; see the notes after them.", "structure": {"cell": {"a": 8.081, "c": 6.078}, "sites": [["Lu", "4d", "1/3", "2/3", 0], ["Lu", "6g", 0.2518, 0, 0.25], ["Rh", "6g", 0.6018, 0, 0.25]], "relaxed_in": "r²SCAN", "starting_structure": "a calculated one from the Materials Project"}, "values": {"log_moment_slope_with_log_volume": null, "hydrostatic_bulk_modulus_GPa": 89.6}, "ground_state": {"method": "r²SCAN", "program": "dft", "energy_above_hull_meV_per_atom": 26, "magnetic_order": "ferromagnetic", "kind_of_order_is_decided_in_this_method": false}, "notes_on_the_results": {"notes": ["With 2% less and more volume (steps of 0.02 in ln V), and the shape and atoms relaxed, in the same magnetic order, the pressure changes by +1.87 and −1.72 GPa, which is a bulk modulus of 89.6 GPa. Each 1% of volume changes a by 0.27% and c by 0.47%.", "The integral of the spin density's size, which is 0.08 μB per atom, changes by +1.71% when squeezed and by −3.30% when stretched. Those make no single slope, as where the spin state changes. The squeezed side alone gives a d ln m/d ln V of −0.86 and the stretched side −1.65, and neither counts as a result.", "Its elastic constants didn't settle whether the structure is mechanically stable, and these results are for it with its symmetry kept.", "The remaining notes are on the crystal's structure and ground state.", "The crystal lies 26 meV per atom above another structure of this formula, one built by analogy in space group P4/ncc.", "The magnetic order is undecided, since the lowest states are too close to rank with confidence. DFT often gives a metal weak moments that the real one lacks, so this one's may not be real."]}, "run_times": {"this_property": ["r²SCAN relaxation in a fixed cell, 5 runs (16 atoms, 288 k-points, spin-polarised): from 62 s to 2.4 min (both of those: 3 steps) on 16 vCPUs, summing to 8.0 min."]}}